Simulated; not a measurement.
{"formula": "Mn2IrGe", "space_group": "P4/mmm", "property": "Mössbauer parameters", "of": {"nucleus": "193Ir"}, "method": {"name": "r²SCAN", "program": "dft", "known_error": "These runs use the DFT code's usual PAW data, as the ground state did."}, "notes": ["The hyperfine field rests on the calculated magnetic order, leaves out its orbital and dipolar parts, which can be as large, and isn't given as a value. It has hardly been tested at this nucleus, and may be several times off.", "Spin–orbit coupling is left out, which can move the gradients at and beside Ir. In our tests it moved some heavy elements' by next to nothing, and Bi's in Bi₂Se₃ by over half.", "The gradients are those of the magnetic state, whose order, uneven filling of the orbitals or slight distortion can give a site a gradient or an asymmetry that the structure's symmetry forbids.", "The line was fitted to shifts from −2.26 to +0.26 mm/s, so one outside that range may be further off.", "The remaining notes are on the crystal's structure and ground state.", "r²SCAN can give a metal moments that are too large, or that the real one lacks, and can choose the wrong order.", "r²SCAN's large moments on Mn made several metals' volumes over 5% too large in our tests."], "caution": "The crystal's structure or ground state is in some doubt; see the notes after the results.", "values": {"sites": {"Ir": {"isomer_shift_mm_per_s": 0.3, "quadrupole_splitting_mm_per_s": -4.23, "Vzz_1e21_V_per_m2": -26.9, "asymmetry": 0.34, "Vzz_axis": "along c", "contact_hyperfine_field_T": null}}}, "structure": {"cell": {"a": 3.827, "c": 3.843}, "sites": [["Mn", "2e", 0, 0.5, 0.5], ["Ir", "1a", 0, 0, 0], ["Ge", "1c", 0.5, 0.5, 0]], "relaxed_in": "r²SCAN", "starting_structure": "a calculated one from the Alexandria database"}, "ground_state": {"method": "r²SCAN", "program": "dft", "energy_above_hull_meV_per_atom": 17, "magnetic_order": "antiferromagnetic"}, "notes_on_the_results": {"notes": ["The parameters are for atoms at rest. Velocities are for the γ ray of 73 keV. The splitting has the sign of eQVzz, for the ground level's tabulated quadrupole moment Q of +751 mb (Stone, IAEA, INDC(NDS)-0833, 2021).", "At Ir the calculation gives a contact hyperfine field of zero.", "By Löwdin's projections in the DFT code, Ir's d orbitals hold 8.16 electrons, and dxy + dx²−y² − (dxz + dyz)/2 − dz² is −0.16, with z along the axis of Vzz. These counts move charge from anions to cations, so they compare only between sites with like neighbours, and to about 0.03 electron. A positive imbalance makes Vzz more positive, but uneven p orbitals, which aren't counted, often outweigh it.", "The isomer shift is against Ir metal, from the density at the nucleus by a straight line that is fitted to the measured shifts of 7 sites. So few sites make the known error itself unsure, and five of them are complex ions, which we calculated in salts of our own choice.", "The remaining notes are on the crystal's structure and ground state.", "In its magnetic order, a distortion shifts atoms by up to 0.02 Å, which is averaged out in the structure that is given."]}, "run_times": {"this_property": ["r²SCAN single point with electric field gradients (16 atoms, 792 k-points, spin-polarised): 3.2 min on 16 vCPUs (Intel Xeon).", "r²SCAN single point with electric field gradients on a coarser k-mesh as a check (16 atoms, 400 k-points, spin-polarised): 7.3 min on 4 vCPUs (Intel Xeon).", "r²SCAN single point (16 atoms, 400 k-points, spin-polarised): 26 s on 16 vCPUs (AMD EPYC).", "Together these used 88 vCPU-minutes."]}}